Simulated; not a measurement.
{"title": "SiCl₄(g) + H* → SiCl₃* + HCl(g), at a surface Ge atom on H-covered Ge(111)", "sort": "exchange with a surface group", "process": "epitaxy on Ge from the vapour, or its doping, pretreatment or contamination", "equation": "SiCl₄(g) + H* → SiCl₃* + HCl(g)", "surface": "H-covered Ge(111): unreconstructed. Each dangling bond bears H. The site is a surface Ge atom. In the equation, * marks a group on the surface.", "molecules": ["silicon tetrachloride"], "series": [{"series": "exchange with a surface group, as the reaction changes (crystal: Ge; face: (111); cover of the other sites: H; at a surface Ge atom)", "what_changes": "the reaction", "here": "SiCl₄(g) + H* → SiCl₃* + HCl(g)"}, {"series": "exchange with a surface group, as the crystal changes (reaction: SiCl₄(g) + H* → SiCl₃* + HCl(g); face: (111); cover of the other sites: H)", "what_changes": "the crystal", "here": "Ge, at a surface Ge atom"}, {"series": "exchange with a surface group, as the face changes (reaction: SiCl₄(g) + H* → SiCl₃* + HCl(g); crystal: Ge; cover of the other sites: H; at a surface Ge atom)", "what_changes": "the face", "here": "(111)"}], "method": {"slab": "The slab has 8 atomic layers, and was built at the bulk's r²SCAN+rVV10 lattice constants. Its lowest two layers are held, as is the underside's ending of H. The top's reconstruction and cover were chosen, and weren't tested against others. For this record DFT relaxed all but the 27 held atoms of the slab's 90 (Ge₇₂H₁₈), in a periodic cell of 12.00 by 12.00 Å at 120° (1.25 nm²) that is 32.5 Å high.", "dft": "Plane-wave PAW DFT in our DFT code, with a cutoff of 510 eV (around which the plane waves fade out), a 2×2 mesh of k-points shifted from Γ by 0.5 and 0.5 of a step, Gaussian smearing of 0.02 eV and a dipole correction. Each gas is one molecule in a box, at the same cutoff. Structures were converged on r²SCAN+rVV10's own forces, to 0.03 eV/Å unless a doubt says otherwise, by our optimiser, in which a learned potential only chooses the next point. Each energy is then a single point with a search for lower electronic states, magnetic ones included. The values in HSE06-D3(BJ), rev-vdW-DF2 and RPBE are such single points on r²SCAN+rVV10's structures, and not those methods' own minima or saddles. RPBE has no dispersion term, so can put a state that dispersion binds, as it does a large adsorbed molecule, far too high.", "search": "Paths were searched with the potential PET-MAD (PET-MAD-S 1.6, learned from r²SCAN without spin), with D3(BJ) added. From 1 choice of reacting atoms it relaxed 112 poses with the bonds half made, tried to climb from 16 of them to saddles, and drove the bonds from 10 other starts, and found 14 paths, repeats included. 2 of the lowest paths were then tried in DFT. The record gives one that runs downhill from the gas if there is one, and otherwise the lowest, preferring those without side reactions. Each saddle has a negative curvature in DFT, and was followed down on both sides. A lower path, or another reaction altogether, may exist. Any barrier between the gas and the path's start wasn't searched for in DFT.", "clusters": "A value “on a cluster” is the slab's in HSE06-D3(BJ), plus the named method's less HSE06-D3(BJ)'s on H10Cl4Ge4Si, which is cut from each structure around the reacting atoms, with H on its 9 cut bonds. A gas is its own cluster. Those runs are our DFT code's, all-electron and scalar-relativistic, with the functionals in x2c-TZVPPall with added diffuse functions, and with no counterpoise correction. CCSD(T) is on restricted Hartree–Fock orbitals, with a frozen core and frozen natural orbitals, in x2c-TZVPPall, and MP2 adds the step to x2c-QZVPPall with diffuse functions, without extrapolating. Whatever the cluster leaves out, such as most of a molecule's binding by dispersion, stays the hybrid's. As a test of the cut, the change from r²SCAN+rVV10 to HSE06-D3(BJ) in the barrier differs by 0.06 eV between cluster and slab, or 3% of that value.", "zero_point_terms": "They are harmonic, from the vibrations of 10 atoms at and around the reacting bonds, with all the others held. Each is for r²SCAN+rVV10's own states, and needn't suit a method whose value is between others.", "warnings": "The optimiser's points go through the program's interface for dynamics, which can warn of a trajectory's energy whenever the search jumps to an unrelated structure. A real change of electronic state at a given structure shows against its single point, and is then listed as a doubt."}, "known_errors": ["This sort of step hasn't been checked against measurements. Where 17 of our saddles' energies from the gas were set against experiments, mostly for small molecules on silicon and metals, r²SCAN+rVV10 was off by 0.38 eV on average (70% of their mean size), and too low in 16. On the same structures the error was 0.30 eV (55%) in rev-vdW-DF2, 0.28 eV (51%) in RPBE.", "In 94 random steps of this kind, a second search with two to four times the tries found a path more than 0.1 eV lower, or one with no barrier, in 6, where barriers averaged 1.0 eV. Six slower ones hadn't ended, and neither search can find a mechanism that wasn't among its routes.", "On our structures, mostly of non-metals, VASP's single points repeated 133 of r²SCAN+rVV10's barriers to 0.008 eV on average (1% of their mean size), and 159 reaction energies to 0.012 eV (1%). A finer k-mesh moved such values by under 0.01 eV on average (under 1%), and by 0.17 eV at most.", "Energies are electronic ones, extrapolated to no smearing, with no zero-point, thermal or entropy terms and no spin–orbit coupling. They hold for this slab and coverage, and the slab's size wasn't varied for this case."], "reacting_bonds": {"site_and_mechanism": "the two bonds swap partners", "bonds_to_form": ["Si91–Ge5", "Cl92–H89"], "bonds_to_break": ["Si91–Cl92", "Ge5–H89"]}, "outcome": "One saddle was found on the path.", "values": [{"quantity": "barrier", "definition": "The energy of the saddle less that of the path's start.", "eV": {"r²SCAN+rVV10": 2.26, "CCSD(T) on a cluster": 2.57, "HSE06-D3(BJ)": 2.24, "rev-vdW-DF2": 2.02, "RPBE": 2.61, "ωB97M-V on a cluster": 2.55}, "agreement": "The slab's 3 methods with dispersion span 0.24 eV, or 11% of r²SCAN+rVV10's value.", "zero_point_term_to_add_eV": {"r²SCAN+rVV10": -0.08}}, {"quantity": "saddle's energy from the gas", "definition": "The energy of the saddle less that of the reactants apart. It's negative where the saddle lies below the gas's level.", "eV": {"r²SCAN+rVV10": 2.01, "CCSD(T) on a cluster": 2.22, "HSE06-D3(BJ)": 1.85, "rev-vdW-DF2": 1.78, "RPBE": 2.77, "ωB97M-V on a cluster": 2.2}, "agreement": "The slab's 3 methods with dispersion agree on the sign, and span 0.23 eV, or 11% of r²SCAN+rVV10's value. RPBE, without dispersion, has the same sign as r²SCAN+rVV10.", "zero_point_term_to_add_eV": {"r²SCAN+rVV10": -0.07}}, {"quantity": "reverse barrier", "definition": "The energy of the saddle less that of the path's end.", "eV": {"r²SCAN+rVV10": 1.83, "CCSD(T) on a cluster": 2.25, "HSE06-D3(BJ)": 2.01, "rev-vdW-DF2": 1.7, "RPBE": 1.93, "ωB97M-V on a cluster": 2.18}, "agreement": "The slab's 3 methods with dispersion span 0.31 eV, or 17% of r²SCAN+rVV10's value.", "zero_point_term_to_add_eV": {"r²SCAN+rVV10": -0.06}}, {"quantity": "largest rise", "definition": "Each method's own largest rise from one state to a later one, between the reactants and the products, among the states that it calculated. In r²SCAN+rVV10 it's from the path's start to the saddle.", "eV": {"r²SCAN+rVV10": 2.26, "CCSD(T) on a cluster": 2.57, "HSE06-D3(BJ)": 2.24, "rev-vdW-DF2": 2.02, "RPBE": 2.77, "ωB97M-V on a cluster": 2.55}, "agreement": "The slab's 3 methods with dispersion span 0.24 eV, or 11% of r²SCAN+rVV10's value.", "zero_point_term_to_add_eV": {"r²SCAN+rVV10": -0.08}}, {"quantity": "adsorption energy", "definition": "The energy of the path's start less that of the reactants apart. It's negative where the gas binds, before it reacts. Only places near the reacting sites were searched.", "eV": {"r²SCAN+rVV10": -0.24, "CCSD(T) on a cluster": -0.35, "HSE06-D3(BJ)": -0.39, "rev-vdW-DF2": -0.23, "RPBE": 0.16, "ωB97M-V on a cluster": -0.35}, "agreement": "The slab's 3 methods with dispersion agree on the sign, and span 0.16 eV, or 67% of r²SCAN+rVV10's value. RPBE, without dispersion, has the opposite sign to r²SCAN+rVV10.", "zero_point_term_to_add_eV": {"r²SCAN+rVV10": 0.01}}, {"quantity": "reaction energy", "definition": "The energy of the products apart less that of the reactants apart. It's negative where the step releases energy. The surface after was relaxed from this path's end, and may not be in its lowest form.", "eV": {"r²SCAN+rVV10": 0.38, "CCSD(T) on a cluster": 0.19, "HSE06-D3(BJ)": 0.07, "rev-vdW-DF2": 0.28, "RPBE": 0.78, "ωB97M-V on a cluster": 0.23}, "agreement": "The slab's 3 methods with dispersion agree on the sign, and span 0.31 eV, or 82% of r²SCAN+rVV10's value. RPBE, without dispersion, has the same sign as r²SCAN+rVV10.", "zero_point_term_to_add_eV": {"r²SCAN+rVV10": -0.04}}, {"quantity": "reaction energy before anything leaves", "definition": "The energy of the path's end less that of the reactants apart.", "eV": {"r²SCAN+rVV10": 0.18, "CCSD(T) on a cluster": -0.02, "HSE06-D3(BJ)": -0.17, "rev-vdW-DF2": 0.09, "RPBE": 0.84, "ωB97M-V on a cluster": 0.01}, "agreement": "The slab's 3 methods with dispersion disagree on the sign, and span 0.35 eV, or 194% of r²SCAN+rVV10's value. RPBE, without dispersion, has the same sign as r²SCAN+rVV10.", "zero_point_term_to_add_eV": {"r²SCAN+rVV10": -0.01}}, {"quantity": "desorption energy of what leaves", "definition": "The energy of the products apart less that of the path's end. It includes the surface's relaxation afterwards, and no barrier to it was searched for.", "eV": {"r²SCAN+rVV10": 0.2, "CCSD(T) on a cluster": 0.21, "HSE06-D3(BJ)": 0.24, "rev-vdW-DF2": 0.19, "RPBE": -0.06, "ωB97M-V on a cluster": 0.21}, "agreement": "The slab's 3 methods with dispersion agree on the sign, and span 0.05 eV, or 25% of r²SCAN+rVV10's value. RPBE, without dispersion, has the opposite sign to r²SCAN+rVV10.", "zero_point_term_to_add_eV": {"r²SCAN+rVV10": -0.03}}], "rate_constants": {"about": "log₁₀ of rates in s⁻¹ over one saddle at one site, by harmonic transition-state theory. Each takes its method's energies, and r²SCAN+rVV10's quantum vibrations of the atoms that the zero-point terms cover, with those under 50 cm⁻¹ raised to that. The spread is that of the methods with dispersion. It isn't the whole error, since tunnelling, other paths, anharmonic motion and the other atoms' entropy are left out. None is given where a barrier is too low for the theory, or from a molecule that the method binds by under 3kT. They haven't been checked against measurements, and aren't rates of growth or etching.", "tables": [{"of": "From the gas over the saddle. It's for a free site and an ideal gas at 1 Torr, and holds while adsorbed molecules mostly desorb again. None is given where they would mostly fill the site.", "rates": [{"celsius": 300, "log10_per_second": {"r²SCAN+rVV10": -15.4, "CCSD(T) on a cluster": -17.3, "HSE06-D3(BJ)": -13.9, "rev-vdW-DF2": -13.4, "RPBE": -22.1, "ωB97M-V on a cluster": -17.0}, "spread_in_decades": 3.9}, {"celsius": 400, "log10_per_second": {"r²SCAN+rVV10": -12.7, "CCSD(T) on a cluster": -14.3, "HSE06-D3(BJ)": -11.4, "rev-vdW-DF2": -11.0, "RPBE": -18.4, "ωB97M-V on a cluster": -14.1}, "spread_in_decades": 3.3}, {"celsius": 500, "log10_per_second": {"r²SCAN+rVV10": -10.7, "CCSD(T) on a cluster": -12.0, "HSE06-D3(BJ)": -9.6, "rev-vdW-DF2": -9.2, "RPBE": -15.6, "ωB97M-V on a cluster": -11.9}, "spread_in_decades": 2.8}]}, {"of": "From the path's start over the saddle. The molecule can desorb instead, so this doesn't rank gases by how readily they react.", "rates": [{"celsius": 300, "log10_per_second": {"r²SCAN+rVV10": -6.3, "CCSD(T) on a cluster": -9.1, "HSE06-D3(BJ)": -6.1, "rev-vdW-DF2": -4.2, "RPBE": null, "ωB97M-V on a cluster": -8.9}, "spread_in_decades": 4.9}, {"celsius": 400, "log10_per_second": {"r²SCAN+rVV10": -3.4, "CCSD(T) on a cluster": -5.8, "HSE06-D3(BJ)": -3.2, "rev-vdW-DF2": -1.6, "RPBE": null, "ωB97M-V on a cluster": -5.6}, "spread_in_decades": 4.2}, {"celsius": 500, "log10_per_second": {"r²SCAN+rVV10": -1.3, "CCSD(T) on a cluster": -3.3, "HSE06-D3(BJ)": -1.1, "rev-vdW-DF2": 0.3, "RPBE": null, "ωB97M-V on a cluster": -3.2}, "spread_in_decades": 3.6}]}, {"of": "Backwards from the path's end over the saddle. The molecule can desorb instead, so this doesn't rank gases by how readily they react.", "rates": [{"celsius": 300, "log10_per_second": {"r²SCAN+rVV10": -4.0, "CCSD(T) on a cluster": -7.6, "HSE06-D3(BJ)": -5.6, "rev-vdW-DF2": -2.8, "RPBE": null, "ωB97M-V on a cluster": -7.1}, "spread_in_decades": 4.8}, {"celsius": 400, "log10_per_second": {"r²SCAN+rVV10": null, "CCSD(T) on a cluster": -4.8, "HSE06-D3(BJ)": -3.1, "rev-vdW-DF2": null, "RPBE": null, "ωB97M-V on a cluster": -4.3}}, {"celsius": 500, "log10_per_second": {"r²SCAN+rVV10": null, "CCSD(T) on a cluster": null, "HSE06-D3(BJ)": -1.2, "rev-vdW-DF2": null, "RPBE": null, "ωB97M-V on a cluster": null}}]}]}, "states": {"about": "All of these are r²SCAN+rVV10's, unless a key names another method. An atom's number is its place in the cell, and a bonded neighbour is any atom within about 1.3 times the sum of the covalent radii, which at a saddle can be a mere contact. Energies count from the surface before the step, with any arriving gas far away. An imaginary wavenumber is from DFT's curvature along a direction that the optimiser's model gave, so its size is a lower limit. Stiff vibrations are the harmonic ones above 1300 cm⁻¹, of the atoms around the reacting bonds alone. Bader's charges are left out where their basins were doubtful, and on a slab with covalent bonds between like atoms, where their signs can mislead. Löwdin's are on another scale, and are too positive by the electrons that their orbitals miss, as their mean shows. A slab's gap and edges are those of the whole thin slab at its k-points, surface states and underside included, so they aren't the material's own. Those points omit Γ, so they can overstate even the slab's gap, and serve only to compare states. Where a molecule has no bound empty level, its LUMO is a state of its box. The dipole is the whole cell's, and is positive where its positive end is on top.", "in_order": [{"state": "the surface before the step", "is": "a minimum", "lengths_Å": {"Ge5–H89": 1.54}, "stiff_vibrations_per_cm": [2036], "bonded_neighbours_Å": {"Ge5": "H89 1.54, Ge18 2.44, Ge14 2.44, Ge17 2.44", "H89": "Ge5 1.54"}, "loewdin_charges_e": {"Ge5": 0.1, "H89": -0.02, "mean of all atoms": 0.03}, "gap_eV": {"r²SCAN+rVV10": 1.32, "HSE06-D3(BJ)": 1.65}, "band_edges_from_the_vacuum_eV": {"r²SCAN+rVV10": {"highest_filled": -4.62, "lowest_empty": -3.3}, "HSE06-D3(BJ)": {"highest_filled": -4.78, "lowest_empty": -3.13}}, "dipole_e_Å": 0.01}, {"state": "the arriving gas", "is": "a molecule of SiCl₄", "lengths_Å": {"Si91–Cl92": 2.02}, "bonded_neighbours_Å": {"Si91": "Cl92 2.02, Cl93 2.02, Cl94 2.02, Cl95 2.02", "Cl92": "Si91 2.02"}, "loewdin_charges_e": {"Si91": 1.19, "Cl92": -0.2, "mean of all atoms": 0.08}, "homo_lumo_gap_eV": {"r²SCAN+rVV10": 7.08, "HSE06-D3(BJ)": 7.89}}, {"state": "the path's start", "is": "a minimum", "energy_eV": -0.24, "lengths_Å": {"Si91–Ge5": 4.7, "Cl92–H89": 3.2, "Si91–Cl92": 2.02, "Ge5–H89": 1.54}, "stiff_vibrations_per_cm": [2069], "bonded_neighbours_Å": {"Ge5": "H89 1.54, Ge14 2.43, Ge18 2.44, Ge17 2.44", "H89": "Ge5 1.54", "Si91": "Cl95 2.02, Cl94 2.02, Cl93 2.02, Cl92 2.02", "Cl92": "Si91 2.02"}, "loewdin_charges_e": {"Ge5": 0.1, "H89": -0.04, "Si91": 1.17, "Cl92": -0.2, "mean of all atoms": 0.03}, "gap_eV": {"r²SCAN+rVV10": 1.31, "HSE06-D3(BJ)": 1.65}, "dipole_e_Å": 0.02}, {"state": "the saddle", "is": "a saddle", "energy_eV": 2.01, "lengths_Å": {"Si91–Ge5": 2.98, "Cl92–H89": 1.8, "Si91–Cl92": 2.86, "Ge5–H89": 1.94}, "angles_deg": {"Cl92–Si91–Ge5": 73, "H89–Ge5–Si91": 31, "Si91–Cl92–H89": 32, "Ge5–H89–Cl92": 135}, "imaginary_wavenumber_per_cm": 713, "stiff_vibrations_per_cm": [1455], "bonded_neighbours_Å": {"Ge5": "H89 1.94, Ge17 2.46, Ge18 2.46, Ge14 2.46, Si91 2.98", "H89": "Si91 1.64, Ge5 1.94", "Si91": "H89 1.64, Cl95 2.03, Cl94 2.03, Cl93 2.05, Ge5 2.98", "Cl92": "none"}, "loewdin_charges_e": {"Ge5": 0.13, "H89": 0.04, "Si91": 1.02, "Cl92": -0.45, "mean of all atoms": 0.03}, "gap_eV": {"r²SCAN+rVV10": 0.97, "HSE06-D3(BJ)": 1.33}, "dipole_e_Å": -0.39}, {"state": "the path's end", "is": "a minimum", "energy_eV": 0.18, "lengths_Å": {"Si91–Ge5": 2.39, "Cl92–H89": 1.29, "Si91–Cl92": 4.65, "Ge5–H89": 4.87}, "stiff_vibrations_per_cm": [2867], "bonded_neighbours_Å": {"Ge5": "Si91 2.39, Ge18 2.45, Ge14 2.45, Ge17 2.45", "H89": "Cl92 1.29", "Si91": "Cl93 2.05, Cl95 2.05, Cl94 2.07, Ge5 2.39", "Cl92": "H89 1.29"}, "loewdin_charges_e": {"Ge5": -0.06, "H89": 0.26, "Si91": 0.92, "Cl92": -0.2, "mean of all atoms": 0.03}, "gap_eV": {"r²SCAN+rVV10": 1.31, "HSE06-D3(BJ)": 1.65}, "dipole_e_Å": -0.24}, {"state": "the surface after the step", "is": "a minimum", "lengths_Å": {"Si91–Ge5": 2.39}, "bonded_neighbours_Å": {"Ge5": "Si91 2.39, Ge18 2.45, Ge14 2.45, Ge17 2.45", "Si91": "Cl94 2.05, Cl95 2.05, Cl93 2.05, Ge5 2.39"}, "loewdin_charges_e": {"Ge5": -0.06, "Si91": 0.93, "mean of all atoms": 0.03}, "gap_eV": {"r²SCAN+rVV10": 1.31, "HSE06-D3(BJ)": 1.65}, "band_edges_from_the_vacuum_eV": {"r²SCAN+rVV10": {"highest_filled": -4.91, "lowest_empty": -3.6}, "HSE06-D3(BJ)": {"highest_filled": -5.1, "lowest_empty": -3.45}}, "dipole_e_Å": -0.19}, {"state": "the leaving gas", "is": "a molecule of HCl", "lengths_Å": {"Cl92–H89": 1.28}, "stiff_vibrations_per_cm": [2973], "bonded_neighbours_Å": {"H89": "Cl92 1.28", "Cl92": "H89 1.28"}, "loewdin_charges_e": {"H89": 0.28, "Cl92": -0.19, "mean of all atoms": 0.05}, "homo_lumo_gap_eV": {"r²SCAN+rVV10": 7.77, "HSE06-D3(BJ)": 8.29}}]}, "structures": {"about": "Positions in Å of the reacting groups and the atoms that hold them, with the vacuum along +z. The slab is periodic in its plane, so two bonded atoms may be printed a cell apart. The minima and saddles are r²SCAN+rVV10's.", "the path's start": "Ge5 2.01 5.76 18.09; Ge14 2.00 3.45 17.30; Ge17 0.01 6.92 17.32; Ge18 4.01 6.91 17.33; H89 1.99 5.72 19.63; Si91 2.44 6.50 22.71; Cl92 4.24 6.38 21.80; Cl93 1.34 7.95 21.81; Cl94 1.48 4.73 22.56; Cl95 2.69 6.96 24.66", "the saddle": "Ge5 1.99 5.78 18.09; Ge14 2.02 3.42 17.40; Ge17 -0.06 6.96 17.39; Ge18 4.04 6.93 17.40; H89 2.68 5.38 19.86; Si91 1.71 5.94 21.05; Cl92 4.14 4.54 20.49; Cl93 -0.06 6.97 20.92; Cl94 1.19 4.23 22.02; Cl95 2.93 7.21 22.06", "the path's end": "Ge5 2.01 5.77 18.11; Ge14 2.01 3.44 17.34; Ge17 0.00 6.93 17.35; Ge18 4.03 6.93 17.34; H89 4.62 3.77 21.71; Si91 2.03 5.78 20.51; Cl92 5.87 3.48 21.77; Cl93 0.36 6.66 21.30; Cl94 2.10 3.86 21.29; Cl95 3.66 6.75 21.28"}, "run_times": ["relaxations with the learned potential PET-MAD and D3(BJ) (90 atoms): 14 s on 8 vCPUs (Intel Xeon).", "search for the step's paths with the learned potential PET-MAD and D3(BJ) (95 atoms): 1,525 s on 16 vCPUs (AMD EPYC).", "r²SCAN+rVV10 relaxation in our DFT code, with the learned potential PET-MAD choosing the steps, 3 runs (90 to 95 atoms): 86 to 154 s each on 16 vCPUs (AMD EPYC, Intel Xeon 6975P-C).", "r²SCAN+rVV10 single point in our DFT code, with a search for lower electronic states, 6 runs (90 to 95 atoms): 184 to 801 s each on 16 vCPUs (AMD EPYC, Intel Xeon, Intel Xeon 6975P-C).", "r²SCAN+rVV10 relaxation of a molecule in our DFT code, with the learned potential PET-MAD choosing the steps, 2 runs (2 to 5 atoms): 12 to 13 s each on 8 vCPUs (AMD EPYC).", "r²SCAN+rVV10 single point of a molecule in our DFT code, with a search for lower electronic states, 2 runs (2 to 5 atoms): 13 to 20 s each on 8 vCPUs (AMD EPYC).", "r²SCAN+rVV10 search for saddles and their ends in our DFT code, with the learned potential PET-MAD choosing the steps (95 atoms): 3,036 s on 16 vCPUs (Intel Xeon Platinum 8488C).", "rev-vdW-DF2 single point of a molecule in our DFT code, with a search for lower electronic states, 2 runs (2 to 5 atoms): 9 to 12 s each on 8 vCPUs (AMD EPYC).", "RPBE single point of a molecule in our DFT code, with a search for lower electronic states, 2 runs (2 to 5 atoms): 5 to 16 s each on 8 vCPUs (AMD EPYC, Intel Xeon).", "HSE06-D3(BJ) single point of a molecule in our DFT code, with a search for lower electronic states, 2 runs (2 to 5 atoms): 10 to 14 s each on 8 vCPUs (AMD EPYC).", "rev-vdW-DF2 single point in our DFT code, with a search for lower electronic states (90 atoms): 186 s on 16 vCPUs (Intel Xeon 6975P-C).", "RPBE single point in our DFT code, with a search for lower electronic states (90 atoms): 139 s on 16 vCPUs (Intel Xeon).", "HSE06-D3(BJ) single point in our DFT code, with a search for lower electronic states (90 atoms): 1,370 s on 16 vCPUs (Intel Xeon).", "rev-vdW-DF2 single points on 4 structures in our DFT code, with a search for lower electronic states (95 atoms): 486 s on 16 vCPUs (AMD EPYC).", "RPBE single points on 4 structures in our DFT code, with a search for lower electronic states (95 atoms): 2,298 s on 16 vCPUs (Intel Xeon).", "HSE06-D3(BJ) single points on 4 structures in our DFT code, with a search for lower electronic states (95 atoms): 8,492 s on 16 vCPUs (Intel Xeon).", "r²SCAN+rVV10 force constants by finite differences in our DFT code, 5 runs (90 to 95 atoms): 658 to 3,506 s each on 16 vCPUs (AMD EPYC, Intel Xeon).", "r²SCAN+rVV10 force constants by finite differences in our DFT code, 2 runs (2 to 5 atoms): 20 to 76 s each on 8 vCPUs (AMD EPYC).", "single points of a molecule or a capped cluster in HSE06-D3(BJ), ωB97M-V, r²SCAN+rVV10, in a triple-zeta basis, in our DFT code, 7 runs (2 to 19 atoms): 7 to 60 s each on 8 vCPUs (AMD EPYC, Intel Xeon).", "CCSD(T) of a molecule or a capped cluster in a triple-zeta basis, with MP2 in a quadruple-zeta one, in our DFT code (14 atoms): 63 s on 16 vCPUs (AMD EPYC).", "CCSD(T) of a molecule or a capped cluster in a triple-zeta basis, with MP2 in a quadruple-zeta one, in our DFT code, 2 runs (2 to 5 atoms): 6 to 24 s each on 8 vCPUs (Intel Xeon).", "CCSD(T) of a molecule or a capped cluster in a triple-zeta basis, with MP2 in a quadruple-zeta one, in our DFT code, 4 runs (17 to 19 atoms): 98 to 247 s each on 32 vCPUs (AMD EPYC, Intel Xeon)."]}